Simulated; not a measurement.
{"property": "hyperfine couplings of a paramagnetic defect, as ESR and ENDOR would see them", "host": "Hf₀.₅Zr₀.₅O₂ in hafnia's polar orthorhombic form, with Hf and Zr in alternate (001) planes", "formula": "HfZrO4", "defect": "N on a site of O next to N on a site of O", "symbol": "N_O–N_O", "charge": 1, "spin_S": "1/2", "lies_on": "site 1 of O's 4 kinds (1 Hf and 2 Zr at a mean 2.11 Å in the crystal) and site 1 of O's 4 kinds (1 Hf and 2 Zr at a mean 2.11 Å in the crystal)", "method": "Every coupling is calculated by DFT, and not measured, in the plane-wave PAW program VASP 6.6.1 (a patched build), with the tensors as in Szász, Hornos, Marsman and Gali (Phys. Rev. B 88, 075202). Each is under its method's name: the screened hybrid HSE06; DD-PBE0, an unscreened hybrid with a share of 1/ε∞ = 0.205 of exact exchange (with ε∞ from r²SCAN in our DFT code); the meta-GGA r²SCAN; or the GGA PBEsol. With less exact exchange a trapped carrier tends to spread further. The cell has 144 sites, on r²SCAN's lattice from our DFT code, with the Γ point alone, a cutoff of 400 eV and the PAW files Hf_sv, N, O and Zr_sv_GW. The starting structure and the spin came from an earlier search over sites, shapes and spins, in r²SCAN and HSE06 in our DFT code. HSE06 relaxed it at that spin, aiming at forces under 0.05 eV/Å. Each method was then made self-consistent at that one structure and spin, from HSE06's orbitals. The contact term includes VASP's perturbative term for the core's polarisation at N and O, which VASP finds with a GGA's potential in every method. It leaves out the frozen core's polarisation at Hf and Zr. No quadrupole coupling is given for Hf, as the field gradient there depends too much on the PAW file or on spin–orbit coupling. The calculation is scalar-relativistic, with no spin–orbit coupling, and so has no g shift and no orbital term. It has no vibrations either. Nuclear spins, moments and abundances are from EasySpin's table, after Stone (IAEA INDC(NDS)-0658 and 0650).", "lab_check": "For nuclei other than transition-metal guests' own, the method passed its check against 73 measured couplings of 45 centres: HSE06's median error in a coupling's size was 7%, with 65 within 30%. DD-PBE0's was 7%, r²SCAN's 10% and PBEsol's 19%. HSE06's median error in 16 measured quadrupole couplings' sizes was 8%, and 58 of 71 centres had the point group of their source's model. Signs weren't checked, and many of the measured values were read from abstracts or from others' tables. Another 8 measured centres have no finished calculation.", "known_error": "In tests in HSE06 on a few centres, the largest coupling of the atom with the most spin changed by up to 7% in a cell twice as large (5 centres, in SiC, AlN, Si₃N₄ and HfO₂), by up to 3% with a higher cutoff and finer grids (9 centres), and by under 1% when relaxed further (10). In the first two of those tests, weaker couplings changed by up to 11% and 6%. All of those were at the Γ point. For five more centres in smaller cells of InGaZnO₄, In₂O₃ and ZnO, three of them at a mean-value point, the higher cutoff and finer grids changed none by over 4%. In narrower gaps the spin reaches further, and the errors are larger: for Se⁺ in Si, in PBEsol, 512 sites on a mesh changed the nearest Si's coupling by about 20%, and a weaker one by over a factor of two. Each PAW file was tested on a few small radicals or free ions, against all-electron X2C in PySCF in the same functional, with the coupling's operator by our own code. Each isotope below has VASP's error in a for the worst test with s-like spin, and for the worst with pure p or d spin, whose a comes from polarisation alone, where there was such a test. Those errors are percentages of the all-electron HSE06 value, and a positive one lies on the side away from zero. With p or d spin, much of r²SCAN's and PBEsol's difference from HSE06 in a is this error in the core's treatment, so b and the atoms' spins compare the functionals more fairly. The field gradients weren't tested in that way. Quadrupole couplings of B, Zn, Ga, Ge and In may be somewhat off. Searching 61 defects again, with three times the random moves, found a lower state at 7 of their 183 stable charges (4%).", "definitions": "Couplings are for H = S·A·I, with the state's whole spin S, and include the sign of the isotope's magnetic moment. The isotropic part a is the contact term. The axial part b is half of the dipolar principal value of largest size, so an axial tensor has a + 2b along its axis and a − b across it. At g = 2, 28.0 MHz splits a line by 1 mT. Vzz is the electric field gradient's principal value of largest size, and η is |Vxx − Vyy|/|Vzz|. In the methods other than HSE06, b and Vzz are from the principal values whose axes lie nearest to HSE06's. An atom's spin is the net spin, in electrons, of all the space that is nearer to it than to any other atom, so a vacancy's is shared among its neighbours. The parts by angular momentum are those within its PAW sphere, which misses much of a diffuse orbital and can take in some of a neighbour's. Places are in Å from the defect's middle. They and the axes are in the Cartesian frame of the primitive cell below. A small v is a vacancy.", "notes": ["A small a of Zr is rough, and wasn't used in finding the point group. The couplings were calculated with VASP's fine grid doubled. "], "structure_in_HSE06": {"in_words": "One N lies 0.49 Å from a 3-fold site of O, with 1 N at 1.36 Å, 2 Zr at 2.19 to 2.20 Å, 2 Hf at 2.34 to 2.90 Å and 3 O at 2.66 to 2.73 Å. One N lies 0.92 Å from a 3-fold site of O, with 1 N at 1.36 Å, 1 Zr at 2.06 Å, 1 Hf at 2.16 Å and 2 O at 2.53 to 2.63 Å. Those two atoms are 1.36 Å apart.", "atoms_as_element_x_y_z_spin": ["N -0.66 -0.17 0.05 0.29", "N 0.66 0.17 -0.05 0.55", "Zr 0.73 -1.60 0.99 0.00", "Hf 0.93 1.38 -1.81 0.00", "Zr -1.96 1.40 0.87 0.04", "Hf -1.57 -1.39 -1.72 0.04", "O -0.36 2.45 -0.47 0.01", "O 0.06 -0.31 -2.57 0.01", "O -0.37 -2.77 -0.42 0.01", "O 2.28 2.48 -0.42 0.01", "O 0.16 -0.44 2.78 0.00"]}, "spin_on_all_atoms_by_element": {"HSE06": {"Hf": 0.04, "N": 0.84, "O": 0.07, "Zr": 0.04}, "DD-PBE0": {"Hf": 0.04, "N": 0.84, "O": 0.08, "Zr": 0.04}, "r²SCAN": {"Hf": 0.04, "N": 0.83, "O": 0.09, "Zr": 0.04}, "PBEsol": {"Hf": 0.05, "N": 0.79, "O": 0.11, "Zr": 0.06}}, "isotopes": {"¹⁴N": {"I": "1", "γ/2π_MHz/T": 3.078, "Q_barn": 0.02044, "natural_abundance_percent": 99.632, "tests_on_radicals": {"with s-like spin": {"all_electron_a_in_HSE06_MHz": 127, "VASP's_error_percent": {"HSE06": 2, "r²SCAN": 13, "PBEsol": 5}}, "with pure p spin": {"all_electron_a_in_HSE06_MHz": 26.2, "VASP's_error_percent": {"HSE06": 6, "r²SCAN": 67, "PBEsol": 22}}, "VASP's_error_in_b_in_HSE06_percent": 3}}, "¹⁷⁷Hf": {"I": "7/2", "γ/2π_MHz/T": 1.728, "Q_barn": 3.37, "natural_abundance_percent": 18.6, "tests_on_radicals": {"with pure d spin": "none", "with s-like spin": {"all_electron_a_in_HSE06_MHz": 511, "VASP's_error_percent": {"HSE06": 10, "r²SCAN": 10, "PBEsol": 12}}, "VASP's_error_in_b_in_HSE06_percent": -7}}, "⁹¹Zr": {"I": "5/2", "γ/2π_MHz/T": -3.975, "Q_barn": -0.176, "natural_abundance_percent": 11.22, "tests_on_radicals": {"with pure d spin": {"all_electron_a_in_HSE06_MHz": 241, "VASP's_error_percent": {"HSE06": 16, "r²SCAN": 58}}, "with s-like spin": {"all_electron_a_in_HSE06_MHz": -255, "VASP's_error_percent": {"HSE06": -12, "r²SCAN": -9, "PBEsol": -10}}, "VASP's_error_in_b_in_HSE06_percent": 0}}, "¹⁷O": {"I": "5/2", "γ/2π_MHz/T": -5.774, "Q_barn": -0.0256, "natural_abundance_percent": 0.038, "tests_on_radicals": {"with s-like spin": {"all_electron_a_in_HSE06_MHz": -275, "VASP's_error_percent": {"HSE06": 3, "r²SCAN": 15, "PBEsol": 6}}, "with pure p spin": {"all_electron_a_in_HSE06_MHz": -58.8, "VASP's_error_percent": {"HSE06": 5, "r²SCAN": 69, "PBEsol": 19}}, "VASP's_error_in_b_in_HSE06_percent": 2}}}, "about_the_shells": "No symmetry was imposed on the runs. The approximate point group has those of the crystal's operations that keep the nearby atoms within 0.07 Å (0.2 Å in a flexible network, if its bonds match), and the main spins and their couplings within 15%, in HSE06 or on a mesh if one was run. Spins and tensors are averaged over it, since the supercell and its k-point often have less symmetry than the defect. Where they split like nuclei by more than that, the group found is too low. A shell is the nuclei of one element that lie about as far from the defect's middle and whose principal values match within about 5% of the largest, by symmetry or by chance. Its values are their mean, and its place, neighbours and axis are those of one of them. Only the defect's own atoms, those with the most spin and the most strongly coupled are given, and none that lies nearly as close to the defect's image in the next cell. The values are for one frozen structure, whose spin can be gathered on fewer atoms than ESR finds. A real centre that hops or tunnels between like distortions shows their average, and one on another of the host's sites may differ.", "approximate_point_group": "C1", "shells": [{"nucleus": "¹⁴N", "count": 1, "role": "the defect's own and the one with the most spin in HSE06", "place_Å": "0.66 0.17 -0.05", "neighbours": "1 N at 1.36 Å, 1 Zr at 2.06 Å and 1 Hf at 2.16 Å", "spin_on_each_atom": {"HSE06": 0.552, "DD-PBE0": 0.543, "r²SCAN": 0.542, "PBEsol": 0.493}, "spin_in_its_sphere_in_HSE06": {"s": 0.014, "p": 0.356}, "isotropic_a_MHz": {"HSE06": 19.7, "DD-PBE0": 17.8, "r²SCAN": 34.6, "PBEsol": 11.0}, "core's_part_of_a_in_HSE06_MHz": -27.8, "axial_b_MHz": {"HSE06": 27.7, "DD-PBE0": 27.3, "r²SCAN": 27.7, "PBEsol": 24.1}, "principal_values_in_HSE06_MHz": [75.1, -8.85, -7.18], "axis_of_b_in_HSE06": "-0.08 0.67 0.73", "quadrupole_coupling_eQVzz/h_MHz": {"HSE06": -4.34, "DD-PBE0": -4.32, "r²SCAN": -4.38, "PBEsol": -4.08}, "η_in_HSE06": 0.24}, {"nucleus": "¹⁴N", "count": 1, "role": "the defect's own", "place_Å": "-0.66 -0.17 0.05", "from_the_nearest_atom_with_the_most_spin_Å": 1.36, "neighbours": "1 N at 1.36 Å, 2 Zr at 2.19 to 2.20 Å and 2 Hf at 2.34 to 2.90 Å", "spin_on_each_atom": {"HSE06": 0.292, "DD-PBE0": 0.293, "r²SCAN": 0.288, "PBEsol": 0.293}, "spin_in_its_sphere_in_HSE06": {"s": 0.005, "p": 0.182}, "isotropic_a_MHz": {"HSE06": 4.98, "DD-PBE0": 4.25, "r²SCAN": 13.0, "PBEsol": 2.6}, "core's_part_of_a_in_HSE06_MHz": -14.6, "axial_b_MHz": {"HSE06": 14.9, "DD-PBE0": 15.0, "r²SCAN": 14.8, "PBEsol": 14.4}, "principal_values_in_HSE06_MHz": [34.9, -10.5, -9.47], "axis_of_b_in_HSE06": "-0.11 0.61 0.79", "quadrupole_coupling_eQVzz/h_MHz": {"HSE06": -3.39, "DD-PBE0": -3.38, "r²SCAN": -3.38, "PBEsol": -3.2}, "η_in_HSE06": 0.85}, {"nucleus": "¹⁷⁷Hf", "count": 1, "place_Å": "-1.57 -1.39 -1.72", "from_the_nearest_atom_with_the_most_spin_Å": 3.18, "neighbours": "6 O at 2.04 to 2.25 Å and 1 N at 2.34 Å", "spin_on_each_atom": {"HSE06": 0.036, "DD-PBE0": 0.036, "r²SCAN": 0.036, "PBEsol": 0.038}, "spin_in_its_sphere_in_HSE06": {"s": 0.002, "p": 0.003, "d": 0.027}, "isotropic_a_MHz": {"HSE06": 81.7, "DD-PBE0": 82.0, "r²SCAN": 80.0, "PBEsol": 81.8}, "axial_b_MHz": {"HSE06": 5.69, "DD-PBE0": 5.76, "r²SCAN": 5.29, "PBEsol": 5.88}, "principal_values_in_HSE06_MHz": [93.1, 76.2, 75.9], "axis_of_b_in_HSE06": "0.37 0.53 0.76"}, {"nucleus": "⁹¹Zr", "count": 1, "place_Å": "-1.96 1.40 0.87", "from_the_nearest_atom_with_the_most_spin_Å": 3.03, "neighbours": "6 O at 2.11 to 2.34 Å and 1 N at 2.19 Å", "spin_on_each_atom": {"HSE06": 0.038, "DD-PBE0": 0.039, "r²SCAN": 0.04, "PBEsol": 0.044}, "spin_in_its_sphere_in_HSE06": {"s": 0.011, "p": 0.004, "d": 0.024, "f": 0.001}, "isotropic_a_MHz": {"HSE06": -56.6, "DD-PBE0": -56.6, "r²SCAN": -53.2, "PBEsol": -58.1}, "axial_b_MHz": {"HSE06": -7.89, "DD-PBE0": -8.01, "r²SCAN": -7.85, "PBEsol": -8.78}, "principal_values_in_HSE06_MHz": [-72.4, -49.3, -48.2], "axis_of_b_in_HSE06": "-0.65 0.75 0.13", "quadrupole_coupling_eQVzz/h_MHz": {"HSE06": 22.8, "DD-PBE0": 22.8, "r²SCAN": 22.8, "PBEsol": 22.8}, "η_in_HSE06": 0.69}, {"nucleus": "⁹¹Zr", "count": 1, "place_Å": "0.73 -1.60 0.99", "from_the_nearest_atom_with_the_most_spin_Å": 2.06, "neighbours": "5 O at 2.05 to 2.22 Å and 2 N at 2.06 to 2.20 Å", "spin_on_each_atom": {"HSE06": -0.002, "DD-PBE0": -0.001, "r²SCAN": -0.002, "PBEsol": 0.007}, "spin_in_its_sphere_in_HSE06": {"s": -0.001, "d": -0.005, "f": 0.001}, "isotropic_a_MHz": {"HSE06": 8.11, "DD-PBE0": 7.64, "r²SCAN": 8.65, "PBEsol": 8.32}, "axial_b_MHz": {"HSE06": -1.73, "DD-PBE0": -1.77, "r²SCAN": -1.83, "PBEsol": -2.12}, "principal_values_in_HSE06_MHz": [10.4, 9.29, 4.65], "axis_of_b_in_HSE06": "-0.05 -0.11 0.99", "quadrupole_coupling_eQVzz/h_MHz": {"HSE06": 53.2, "DD-PBE0": 53.2, "r²SCAN": 53.4, "PBEsol": 53.0}, "η_in_HSE06": 0.67}, {"nucleus": "¹⁷O", "count": 1, "place_Å": "-0.36 2.45 -0.47", "from_the_nearest_atom_with_the_most_spin_Å": 2.53, "neighbours": "2 Zr at 2.11 to 2.34 Å and 2 Hf at 2.14 to 2.16 Å", "spin_on_each_atom": {"HSE06": 0.007, "DD-PBE0": 0.008, "r²SCAN": 0.008, "PBEsol": 0.009}, "spin_in_its_sphere_in_HSE06": {"s": 0.001, "p": 0.006}, "isotropic_a_MHz": {"HSE06": -4.95, "DD-PBE0": -4.98, "r²SCAN": -5.22, "PBEsol": -5.19}, "core's_part_of_a_in_HSE06_MHz": 0.89, "axial_b_MHz": {"HSE06": -1.62, "DD-PBE0": -1.64, "r²SCAN": -1.76, "PBEsol": -1.77}, "principal_values_in_HSE06_MHz": [-8.19, -3.38, -3.28], "axis_of_b_in_HSE06": "-0.33 0.91 -0.25", "quadrupole_coupling_eQVzz/h_MHz": {"HSE06": -1.33, "DD-PBE0": -1.33, "r²SCAN": -1.32, "PBEsol": -1.29}, "η_in_HSE06": 0.79}, {"nucleus": "¹⁷O", "count": 1, "place_Å": "-0.37 -2.77 -0.42", "from_the_nearest_atom_with_the_most_spin_Å": 3.13, "neighbours": "2 Hf at 2.13 to 2.25 Å and 2 Zr at 2.13 to 2.26 Å", "spin_on_each_atom": {"HSE06": 0.006, "DD-PBE0": 0.007, "r²SCAN": 0.008, "PBEsol": 0.01}, "spin_in_its_sphere_in_HSE06": {"p": 0.005}, "isotropic_a_MHz": {"HSE06": -4.04, "DD-PBE0": -4.11, "r²SCAN": -4.68, "PBEsol": -4.46}, "core's_part_of_a_in_HSE06_MHz": 0.78, "axial_b_MHz": {"HSE06": -1.61, "DD-PBE0": -1.65, "r²SCAN": -1.8, "PBEsol": -1.95}, "principal_values_in_HSE06_MHz": [-7.27, -2.78, -2.08], "axis_of_b_in_HSE06": "-0.04 0.71 0.70", "quadrupole_coupling_eQVzz/h_MHz": {"HSE06": -0.87, "DD-PBE0": -0.87, "r²SCAN": -0.88, "PBEsol": -0.85}, "η_in_HSE06": 0.35}, {"nucleus": "¹⁷⁷Hf", "count": 1, "place_Å": "0.93 1.38 -1.81", "from_the_nearest_atom_with_the_most_spin_Å": 2.16, "neighbours": "6 O at 2.05 to 2.23 Å and 2 N at 2.16 to 2.90 Å", "spin_on_each_atom": {"HSE06": 0.003, "DD-PBE0": 0.003, "r²SCAN": 0.002, "PBEsol": 0.005}, "spin_in_its_sphere_in_HSE06": {"d": 0.001}, "isotropic_a_MHz": {"HSE06": -5.29, "DD-PBE0": -4.99, "r²SCAN": -7.93, "PBEsol": -4.43}, "axial_b_MHz": {"HSE06": 0.73, "DD-PBE0": 0.74, "r²SCAN": 0.61, "PBEsol": 0.73}, "principal_values_in_HSE06_MHz": [-6.15, -5.88, -3.83], "axis_of_b_in_HSE06": "0.01 0.90 -0.44"}], "agreement_between_methods": {"about": "Each is against HSE06. The overlap is 1 − Σ|s − s′|/Σ(|s| + |s′|) over all atoms, and is 1 where their spins are the same. The counts and the mean are over the shells above that have a principal value of 5 MHz or more in HSE06, and the mean is of the changes' sizes, in the principal value whose axis lies nearest to that of HSE06's largest. DD-PBE0 has nearly HSE06's share of exact exchange in this host, so their agreement is little test.", "DD-PBE0": {"overlap_of_the_atoms'_spins": 0.99, "shells_with_the_same_sign_of_a": "8 of 8", "same_strongest_shell": true, "mean_change_in_the_largest_principal_value_percent": 2}, "r²SCAN": {"overlap_of_the_atoms'_spins": 0.98, "shells_with_the_same_sign_of_a": "8 of 8", "same_strongest_shell": true, "mean_change_in_the_largest_principal_value_percent": 15}, "PBEsol": {"overlap_of_the_atoms'_spins": 0.94, "shells_with_the_same_sign_of_a": "8 of 8", "same_strongest_shell": true, "mean_change_in_the_largest_principal_value_percent": 10}}, "host_crystal": {"space_group": "Pc", "primitive_cell_Å": ["0.0000 5.0511 0.0000", "-0.0077 0.0000 5.0781", "5.2654 0.0000 -0.0080"], "supercell_matrix": [[-2, 1, -1], [1, -2, -1], [-1, -2, 1]], "nearest_image_Å": 12.5}, "run_times": ["a rough start in PBEsol or PBEsol+U, an HSE06 relaxation, and the couplings in HSE06 and then in the three other methods, in VASP (144 atoms): 15,837 s on 16 vCPUs (AMD EPYC)."]}